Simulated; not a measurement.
{"formula": "Ta4NiGa", "space_group": "I422", "property": "plasma frequency and Fermi velocity", "method": {"name": "r²SCAN", "program": "The DFT code and BoltzTraP2 26.3.1", "known_error": "In our tests on 28 metals, its plasma frequencies missed the measured ones by 13% in the median and were mostly too high, most of all in the magnets Fe and FeSn, at 1.7 and 2.6 times the measured."}, "notes": ["BoltzTraP2 interpolated the bands from 468 irreducible k-points. The sums over the Fermi surface are at 300 K, without spin–orbit coupling. The plasma frequency is Drude's, unscreened. All electrons are taken to have one mean free path λ, which isn't calculated. Correlations that make electrons heavier are left out."], "structure": {"cell": {"a": 6.235, "c": 4.98}, "sites": [["Ta", "8j", 0.1568, 0.6568, 0.25], ["Ni", "2a", 0, 0, 0], ["Ga", "2b", 0, 0, 0.5]], "relaxed_in": "r²SCAN", "starting_structure": "a calculated one from the Open Quantum Materials Database"}, "values": {"plasma_frequency_eV": 3.19, "rms_fermi_velocity_1e5_m_per_s": 2.6, "resistivity_times_mean_free_path_1e-16_ohm_m2": 13.5, "lowest_plasma_frequency_eV": 3.17, "highest_plasma_frequency_eV": 3.22, "resistivity_times_mean_free_path_along_best_axis_1e-16_ohm_m2": 13.1, "resistivity_times_mean_free_path_along_worst_axis_1e-16_ohm_m2": 14.2}, "ground_state": {"method": "r²SCAN", "program": "dft", "energy_above_hull_meV_per_atom": 35, "magnetic_order": "none"}, "notes_on_the_results": {"notes": ["The plasma frequency is 3.17 eV in the ab plane and 3.22 along c, with a root mean square of 3.19. On their own k-mesh, these sums have 0.93 states per eV and atom at the Fermi level.", "The resistivity times λ is 13.1 × 10⁻¹⁶ Ω m² in the ab plane and 14.2 along c, with a harmonic mean of 13.5.", "The remaining notes are on the crystal's structure and ground state.", "The crystal lies 35 meV per atom above another structure of this formula, one from Alexandria in space group P4/mcc."]}, "run_times": {"this_property": ["r²SCAN single point with band energies, 4 runs (6 atoms, 8×8×8 k-mesh): from 26 s (bands at 84 k-points) to 61 s (bands at 320 k-points) on 4 vCPUs (Intel Xeon), summing to 3.0 min.", "r²SCAN single point with band energies (6 atoms, 8×8×8 k-mesh, bands at 468 k-points): 11 s on 16 vCPUs (AMD EPYC).", "BoltzTraP2, band interpolation and Boltzmann transport, 3 runs (6 atoms): from 4 s (5 bands, 84 irreducible k-points) to 6 s (6 bands, 468 irreducible k-points) on 4 vCPUs (AMD EPYC), summing to 15 s.", "Together these used 16 vCPU-minutes."]}}